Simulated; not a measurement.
{"formula": "C10H12F6NO2P", "space_group": "P-1", "property": "orbital make-up of the electronic states", "method": {"name": "r²SCAN+rVV10, with Löwdin's projections of the states", "program": "our DFT code", "known_error": "In our tests on 61 crystals, our DFT code and VASP agreed within 0.05 eV on a centre and 1 point on a share nine times in ten, but another choice of orbitals often changes a share by 10 to 60% of itself, and typically moves a centre by 0.1 eV, or by 0.3 for an early metal's d and 0.7 for a metal's p."}, "notes": ["Our DFT code projects the states on free atoms' orbitals, made orthogonal by Löwdin's method, and our own script averages over energy, so counts and shares are approximate.", "A shell's centre is the mean energy of the middle 80% of its filled states, over all its element's atoms, and its marks are the means around their 10% and 90% points. Its count includes its share of the bonds, so a formally empty shell has one too.", "Energies are from the valence-band top, and states are counted down to −12 eV. A shell may have gaps between its marks, so its centre is a mean and needn't be a level. Weight in a distant band can pull a mark far out, and the centre too.", "The shares of the highest filled and the lowest empty state are means over any states that are degenerate with them. Those within 0.3 eV can differ, since a flatter band nearby can outweigh that state.", "The rest of the states lies in shells that aren't named, such as most elements' outer s, or in no orbital, as between the atoms.", "The remaining notes are on the crystal's structure and ground state.", "In a crystal of molecules, the gap in r²SCAN+rVV10 was typically 35 to 45% narrower than by G₀W₀ in our tests."], "caution": "Some of these results are doubtful; see the notes after them.", "structure": {"cell": {"a": 6.616, "b": 8.881, "c": 10.527, "alpha": 103.72, "beta": 101.61, "gamma": 93.69}, "sites": [["C", "2i", 0.0059, 0.1049, 0.3621], ["C", "2i", 0.0544, 0.8967, 0.1276], ["C", "2i", 0.0792, 0.3388, 0.0478], ["C", "2i", 0.0698, 0.7897, 0.0063], ["C", "2i", 0.1141, 0.1329, 0.8119], ["C", "2i", 0.1333, 0.0264, 0.6932], ["C", "2i", 0.17, 0.1278, 0.302], ["C", "2i", 0.2411, 0.3679, 0.9866], ["C", "2i", 0.2596, 0.2667, 0.8701], ["C", "2i", 0.385, 0.0621, 0.145], ["H", "2i", -0.0045, 0.1897, 0.4522], ["H", "2i", 0.0688, 0.4189, 0.1408], ["H", "2i", 0.1484, 0.4869, 0.7159], ["H", "2i", 0.2212, 0.7233, 0.8679], ["H", "2i", 0.2598, 0.0508, 0.6467], ["H", "2i", 0.2873, 0.2271, 0.3443], ["H", "2i", 0.2987, 0.5933, 0.6721], ["H", "2i", 0.3515, 0.471, 0.0339], ["H", "2i", 0.3449, 0.0855, 0.047], ["H", "2i", 0.383, 0.2873, 0.8205], ["H", "2i", 0.4724, 0.9623, 0.1387], ["H", "2i", 0.4751, 0.1637, 0.2178], ["P", "2i", 0.3408, 0.683, 0.3905], ["O", "2i", 0.2234, 0.8146, 0.9452], ["O", "2i", 0.2511, 0.5778, 0.7497], ["N", "2i", 0.1954, 0.028, 0.1915], ["F", "2i", 0.0877, 0.6627, 0.3702], ["F", "2i", 0.3144, 0.6624, 0.2315], ["F", "2i", 0.3392, 0.8685, 0.413], ["F", "2i", 0.3376, 0.4975, 0.3698], ["F", "2i", 0.3624, 0.7055, 0.5514], ["F", "2i", 0.4099, 0.297, 0.5873]], "relaxed_in": "r²SCAN+rVV10", "starting_structure": "a measured one from the Crystallography Open Database"}, "values": {"filled_shells": {"C 2p": {"electrons_per_atom": 2.8, "centre_eV": -5.38, "lower_mark_eV": -9.9, "upper_mark_eV": -1.6}, "H 1s": {"electrons_per_atom": 0.6, "centre_eV": -6.33, "lower_mark_eV": -10.1, "upper_mark_eV": -3.6}, "P 3p": {"electrons_per_atom": 0.8, "centre_eV": -8.41, "lower_mark_eV": -8.8, "upper_mark_eV": -7.7}, "O 2p": {"electrons_per_atom": 4.9, "centre_eV": -4.76, "lower_mark_eV": -8.9, "upper_mark_eV": -1.9}, "N 2p": {"electrons_per_atom": 2.9, "centre_eV": -6.64, "lower_mark_eV": -10.9, "upper_mark_eV": -2.7}, "F 2p": {"electrons_per_atom": 5.6, "centre_eV": -5.27, "lower_mark_eV": -8.6, "upper_mark_eV": -3.3}}, "shares_within_0.3_eV_of_the_valence_band_top_percent": {"C 2p": 72, "O 2p": 22, "N 2p": 5, "H 1s": 1, "the rest": 1}, "shares_within_0.3_eV_of_the_conduction_band_bottom_percent": {"C 2p": 76, "N 2p": 18, "H 1s": 2, "O 2p": 2, "the rest": 3}, "shares_of_the_highest_filled_state_percent": {"C 2p": 72, "O 2p": 21, "N 2p": 6, "H 1s": 1, "the rest": 1}, "shares_of_the_lowest_empty_state_percent": {"C 2p": 77, "N 2p": 17, "O 2p": 1, "H 1s": 1, "the rest": 3}}, "ground_state": {"method": "r²SCAN+rVV10", "program": "our DFT code", "energy_above_hull_meV_per_atom": 132, "magnetic_order": "none"}, "notes_on_the_results": {"notes": ["What a shell has below the lowest energy that is counted, as in the 2s bands of N, O and F, is left out, so its count can be short. That limit may run through a band here, so the marks and centres of H 1s and N 2p may depend on it.", "The remaining notes are on the crystal's structure and ground state.", "Its volume ends 6% smaller than in the measured structure from which it began. The calculation leaves out thermal and zero-point expansion."]}, "run_times": {"this_property": ["Our DFT code, r²SCAN+rVV10 single point with density of states (64 atoms, 36 k-points, 378-point k-mesh for the density of states): 3.7 min on 16 vCPUs (Intel Xeon)."]}}